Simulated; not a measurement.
{"formula": "TlNpVCl6", "space_group": "P-31c", "property": "refractive index and optical absorption", "method": {"name": "r²SCAN+U+rVV10 by independent particles, moved to HSE06's gap, without excitons, local fields, phonons or spin–orbit coupling", "program": "dft", "known_error": "We have no test on magnets, and in our tests on 54 other crystals with direct gaps over 1.2 eV, it missed the refractive index measured below the gap by 3% on average."}, "notes": ["Spin–orbit coupling, which is left out, splits a partly filled f shell, and may change the gap and this spectrum markedly.", "The onsets share the error of HSE06's gap. We have no test on such magnets, and in our tests on four magnetic dioxides of actinides HSE06 missed the measured gap by 0.3 eV on average.", "The remaining notes are on the crystal's structure and ground state.", "A partly filled 5f shell has several states in r²SCAN, and a calculation can end in one that is up to 0.1 eV per atom above the lowest, with another gap and another ranking of the magnetic orders.", "The ground state's moments on neptunium are the spins alone, without the orbital moments that spin–orbit coupling brings. The real moments on neptunium, and their order, may be quite different, or they may vanish.", "r²SCAN puts the filled 5f levels of neptunium too high and the empty ones too low, so the real gap may be much wider than r²SCAN's, as it was by 1.5 to 2 eV in our tests of three dioxides.", "With spin–orbit coupling a gap in r²SCAN+U+rVV10 is usually too narrow, so it needn't be nearer the real one than the gap without.", "r²SCAN+U+rVV10 can choose the wrong magnetic order, or give one to a crystal that really has none."], "caution": "Some of these results are doubtful; see the notes after them.", "structure": {"cell": {"a": 6.836, "c": 13.375}, "sites": [["Tl", "2b", 0, 0, 0], ["Np", "2c", "1/3", "2/3", 0.25], ["V", "2d", "2/3", "1/3", 0.25], ["Cl", "12i", 0.0271, 0.3829, 0.6393]], "relaxed_in": "r²SCAN+U+rVV10 (U = 1 eV on V)", "starting_structure": "a calculated one from the Alexandria database"}, "values": {"refractive_index_at_long_wavelengths": 1.78, "electronic_permittivity": 3.16, "refractive_index_at_589_nm": 1.81, "refractive_index_at_589_nm_by_polarisation": {"across c": 1.82, "along c": 1.79}, "birefringence_at_long_wavelengths": 0.041, "birefringence_at_589_nm": 0.048, "abbe_number": 35, "onset_of_direct_absorption_at_1_per_μm_eV": 4.21, "onset_above_band_gap_eV": 0.51, "onset_of_direct_absorption_at_10_per_μm_eV": 4.95, "direct_absorption_at_589_nm_per_μm": 0, "efficiency_of_an_ideal_solar_cell_0.5_μm_thick_by_direct_absorption_percent": 0.1}, "ground_state": {"method": "r²SCAN+U+rVV10", "program": "dft", "energy_above_hull_meV_per_atom": 83, "magnetic_order": "antiferromagnetic"}, "notes_on_the_results": {"notes": ["Every transition is moved up by 1.81 eV, which makes the least direct gap 3.72 eV, as in HSE06. The band gap in HSE06 is 3.69 eV, and without phonons nothing is absorbed between the two.", "The transition across r²SCAN+U+rVV10's least direct gap is forbidden or nearly so: its Kane energy 2|p|²/m is under 0.01 eV. No transition at that point up to 3.0 eV higher has a mean Kane energy of 1 eV.", "Direct absorption that is under 1 per μm, but can still matter in a thick piece, begins at the least direct gap of 3.72 eV.", "Some polarisation reaches 1 per μm at 4.18 eV, and at 4.73 eV all of them do, a spread of 0.54 eV. By axis, it is first reached at 4.19 eV across c and 4.69 eV along c. In between, the strongest absorption falls back to 0.64 per μm, at 4.48 eV.", "Up to 11 eV, the mean ε₂, smoothed by 0.1 eV, has peaks of 1.6 at 5.1 eV, 0.66 at 6.1 eV and 4.8 at 8.6 eV.", "In a magnet one shift for all transitions is crude, and those within an ion's own shell, which colour many such crystals, are missing. Its magnetic order, with its orbitals, has less symmetry than the given structure, and so adds to any difference between polarisations. Domains, or warmth, would average that part out. With Tl and Np, spin–orbit coupling could lower the edge by anything from almost nothing to about 1.2 eV, and no value from this spectrum is corrected for that. If p, d or f levels of Tl and Np form a band edge, spin–orbit coupling mixes them, which can brighten a weak or forbidden transition, though not one that parity forbids, and can shrink the spread between polarisations. r²SCAN+U+rVV10 misplaces the f levels of Np, so the transitions from or to them are unreliable.", "The order of its spins splits polarisations that the given structure makes alike, so the spread of the onsets is unsure, and the birefringence may owe something to that order.", "The remaining notes are on the crystal's structure and ground state.", "In its magnetic order, a distortion strains the crystal by up to 1.5% and shifts atoms by up to 0.06 Å, which is averaged out in the structure that is given.", "The ground state's band edges weren't searched for again with spin–orbit coupling, so its gap with that may be too wide."]}, "run_times": {"this_property": ["HSE06 single point with band energies, 2 runs (36 atoms, 6 k-points, bands at 7 k-points, spin-polarised): 22 to 32 min each on 32 vCPUs (Intel Xeon).", "PBEsol+U single point, with its SCF unconverged, 2 runs (36 atoms, 4 k-points, spin-polarised): 14 to 23 min each on 4 vCPUs (Intel Xeon).", "PBEsol+U single point (36 atoms, 4 k-points, spin-polarised): 3.4 min on 16 vCPUs (Intel Xeon).", "PBEsol+U single point (36 atoms, 4 k-points, spin-polarised): 91 s on 4 vCPUs (Intel Xeon).", "PBEsol+U search for the lowest filling of the orbitals (36 atoms, 4 k-points, spin-polarised, light settings): 7.2 min on 4 vCPUs (Intel Xeon).", "r²SCAN+U+rVV10 single point with independent-particle optics (36 atoms, 54 k-points, 257 empty bands, k·p interpolation between the k-points, spin-polarised): 2.4 h on 32 vCPUs (Intel Xeon).", "r²SCAN+U+rVV10 single point with independent-particle optics (36 atoms, 54 k-points, 1 k-point for the optics, 135 empty bands, spin-polarised): 3.0 min on 16 vCPUs (AMD EPYC).", "Together these used 111 vCPU-hours."]}}